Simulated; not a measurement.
{"formula": "U4Tc7Ge6", "space_group": "Im-3m", "property": "relaxed structure and formation energy", "method": {"name": "r²SCAN", "program": "dft", "known_error": "On compounds of Pa to Cm in our tests, with or without rVV10, it missed over 50 measured formation enthalpies by 0.07 to 0.08 eV per atom and 147 volumes by 2.2% on average. Its competing phases and elements may have used any of our builds. Put on one zero, their energies agreed within 0.13 meV per atom in nine of ten, but about one magnetic run in fifty ended in another state."}, "notes": ["A learned potential took the relaxation's first steps, and DFT finished it. No distortion of lower symmetry was looked for, except any that an order of spins or orbitals brings, so the crystal may be unstable against one.", "The values with spin–orbit coupling rest on a further run, with no atom moved and the spins started along c. All the others leave it out. With Pa to Cm we haven't tested the coupling's effect on the formation energy against measurement, and it can differ much between functionals and between programs.", "The hull is built from a list of measured and predicted phases of these elements, in the same method. Most of those were relaxed by a learned potential and then loosely by DFT, which in a few left the potential's cell as it was.", "In our tests the cohesive energies of 22 transition metals missed by 0.4 eV per atom on average, and a compound carries its elements' errors in proportion.", "In our tests the cohesive energies of Th to Cm missed by up to 1 eV per atom.", "The density takes Tc's mass number as 98.", "The states at the Fermi level are averaged over about 0.1 eV.", "A label such as Tc1 counts that element's sites, in the structure's order.", "The formation energy is relative to α-U, hcp Tc and diamond Ge.", "Our list of phases has no other structure of this formula, so none was compared.", "A partly filled 5f shell has several states in r²SCAN, and a calculation can end in one that is up to 0.1 eV per atom above the lowest, with another gap and another ranking of the magnetic orders. In our tests, r²SCAN's volumes for metals with moments on uranium ran from 4% too small to 7% too large.", "The moments on uranium are the spins alone, without the orbital moment, which opposes the spin and is usually as large or larger. The real moments on uranium, and their order, may be quite different, and in many such metals they vanish.", "DFT can miss strong correlation in the 5f bands of uranium, so the real states at the Fermi level may be quite different.", "r²SCAN can give a metal moments that are too large, or that the real one lacks, and can choose the wrong order."], "caution": "Some of these results are doubtful; see the notes after them.", "values": {"formation_energy_eV_per_atom": -0.479, "energy_above_hull_meV_per_atom": 0, "cohesive_energy_eV_per_atom": 5.71, "band_gap_eV": 0.0, "states_at_fermi_level_per_eV_per_atom": 0.5, "unenhanced_sommerfeld_coefficient_mJ_per_K2_per_mol_of_atoms": 1.18, "density_g_per_cm3": 11.95, "volume_Å3_per_atom": 16.94, "magnetic_order": "ferromagnetic", "kind_of_order_is_decided_in_this_method": true, "net_moment_μB_per_formula_unit": 2.66, "formation_energy_with_spin_orbit_eV_per_atom": -0.524, "band_gap_with_spin_orbit_eV": 0.0, "states_at_fermi_level_with_spin_orbit_per_eV_per_atom": 0.66, "dimensions_of_bonding": 3, "is_polar": false, "nearest_neighbours_Å": {"Tc–Ge": 2.58, "U–Tc": 2.94}, "neighbours": {"U": "6 Tc at 2.94 Å and 6 Ge at 2.98 Å [distorted cuboctahedron]", "Tc1": "6 Ge at 2.58 Å [octahedron]", "Tc2": "4 Ge at 2.61 Å, 4 Tc at 2.94 Å and 4 U at 2.94 Å", "Ge": "5 Tc (1 at 2.58 and 4 at 2.61 Å) and 4 U at 2.98 Å"}, "shortest_distances_of_other_pairs_Å": {"Ge–Ge": 3.17}, "lowest_mixture_of_other_formulas": [{"formula": "U2Tc3Ge4", "space_group": "P2_1/c", "share_of_atoms": 0.741, "formation_energy_eV_per_atom": -0.424, "structure_is_by_analogy": true}, {"formula": "U2Tc5Ge", "space_group": "Pbam", "share_of_atoms": 0.188, "formation_energy_eV_per_atom": -0.215, "structure_is_by_analogy": true}, {"formula": "UTc2", "space_group": "C2/m", "share_of_atoms": 0.071, "formation_energy_eV_per_atom": -0.135, "structure_is_from": "our own calculations"}], "energy_above_that_mixture_meV_per_atom": -114}, "structure": {"cell": {"a": 8.32}, "sites": [["U", "8c", 0.25, 0.25, 0.25], ["Tc", "2a", 0, 0, 0], ["Tc", "12d", 0.25, 0, 0.5], ["Ge", "12e", 0.3097, 0, 0]], "relaxed_in": "r²SCAN", "before_relaxation": {"source": "a calculated one from the Materials Project", "space_group": "Im-3m", "cell": {"a": 8.32}, "sites": [["U", "8c", 0.25, 0.25, 0.25], ["Tc", "2a", 0, 0, 0], ["Tc", "12d", 0.25, 0, 0.5], ["Ge", "12e", 0.3095, 0, 0]]}}, "notes_on_the_results": {"notes": ["The relaxed crystal is itself among the listed phases, one from the Materials Project, and the Materials Project or the COD lists a sample in its space group.", "Technetium and uranium have no stable isotopes, so this crystal is radioactive.", "Spin–orbit coupling's change in the states at the Fermi level is so large that it may come from a sharp peak in the density of states, and is then unreliable.", "Spin–orbit coupling takes its largest spin moment from 1.17 to 0.79 μB."]}, "run_times": {"relaxation_and_ground_state": ["r²SCAN single point, 4 runs (17 atoms): from 15 s (6×6×6 k-mesh, light settings) to 31 s (32 k-points, spin-polarised) on 4 vCPUs (AMD EPYC), summing to 1.7 min.", "r²SCAN single point, 6 runs (spin-polarised): from 15 s (17 atoms, 7×7×7 k-mesh) to 3.4 min (34 atoms, 256 k-points) on 16 vCPUs (AMD EPYC), summing to 8.0 min.", "r²SCAN relaxation, 2 runs (spin-polarised): 2.3 min (17 atoms, 6×6×6 k-mesh, 6 steps) and 14 min (34 atoms, 96 k-points, 4 steps) on 16 vCPUs (AMD EPYC).", "r²SCAN single point (17 atoms, 6×6×6 k-mesh, spin-polarised, light settings): 71 s on 4 vCPUs (AMD EPYC).", "r²SCAN single point (34 atoms, 108 k-points, spin-polarised, light settings): 3.0 min on 16 vCPUs (AMD EPYC).", "r²SCAN single point with band energies (17 atoms, 8×8×8 k-mesh, bands at 47 k-points, spin-polarised): 28 s on 16 vCPUs (AMD EPYC).", "r²SCAN single point with density of states (17 atoms, 4×4×4 k-mesh, 8×8×8 k-mesh for the density of states, spin-polarised): 14 s on 16 vCPUs (AMD EPYC).", "r²SCAN+SOC single point with density of states (17 atoms, 4×4×4 k-mesh, 8×8×8 k-mesh for the density of states): 74 s on 16 vCPUs (AMD EPYC).", "Together these used 8.1 vCPU-hours."]}}